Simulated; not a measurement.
{"formula": "SrHgPb", "space_group": "P6_3mc", "property": "band gap", "method": {"name": "HSE06, without phonons or spin–orbit coupling, but for the values that name the coupling", "program": "dft", "known_error": "In our tests HSE06 closed several narrow gaps, of up to 0.3 eV, and an optical one of 0.75 eV. A zero can also be false where the real crystal has a lower symmetry."}, "caution": "The crystal's structure or ground state is in some doubt; see the notes after the results.", "structure": {"cell": {"a": 5.047, "c": 8.3}, "sites": [["Sr", "2a", 0, 0, 0], ["Hg", "2b", "1/3", "2/3", 0.1933], ["Pb", "2b", "1/3", "2/3", 0.7864]], "relaxed_in": "r²SCAN", "starting_structure": "a calculated one from the Materials Project"}, "values": {"band_gap_eV": 0.0, "band_gap_with_spin_orbit_eV": 0.0}, "ground_state": {"method": "r²SCAN", "program": "dft", "energy_above_hull_meV_per_atom": 0, "band_gap_eV": 0.0, "band_gap_with_spin_orbit_eV": 0.0, "magnetic_order": "none"}, "notes_on_the_results": {"notes": ["When HSE06 is made self-consistent with spin–orbit coupling, there is still no gap.", "The remaining notes are on the crystal's structure and ground state.", "Learned potentials relaxed some other structures of this formula and put them higher, and DFT didn't calculate them, so one may still be lower.", "Spin–orbit coupling takes the ground state's density of states at the Fermi level from 0.12 to 0.16 per eV per atom."]}, "run_times": {"this_property": ["HSE06 single point with band energies (6 atoms, 108 k-points, bands at 3 k-points): 53 s on 16 vCPUs (AMD EPYC).", "r²SCAN+SOC single point with band energies (6 atoms, 196 k-points, with a search for the band edges over many further k-points): 29 s on 16 vCPUs (AMD EPYC).", "HSE06+SOC single point with band energies (6 atoms, 108 k-points, bands at 2 k-points): 3.7 min on 16 vCPUs (AMD EPYC).", "Together these used 81 vCPU-minutes."]}}